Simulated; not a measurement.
{"material": "amorphous SiO₂/largely crystalline HfO₂ with an oxide layer of 50% Ca and 50% La", "family": "dipole layers between amorphous silica and largely crystalline hafnia", "design": {"dopant": "Ca", "codopant": "La", "share": 50}, "added_cations_1e14_per_cm2": {"Ca": 3.63, "La": 3.63}, "method": "Learned potentials made this structure. NEP89 quenched the two films, and PET-MAD relaxed them, and then, with every mass set to 25 u, melted the middle of the stack at 5000 K, held it at 3200 K for 4.5 ps, cooled it to 1400 K in 9 ps and then to 100 K, and relaxed it. r²SCAN at 500 eV (PAW, Γ point, dipole correction) then relaxed it for up to 12 steps, towards 0.12 eV/Å. Atoms tagged 0 stayed where the potentials put them, and those tagged 2 moved as one body. The undoped stacks' and crystalline oxides' values were calculated beforehand in the DFT code, with the same PAW files. A threshold shift is the vacuum step of a blank, which is the same stack with a layer of HfO₂, less this stack's.", "check_against_measurements": "This method missed its check: for six elements, differences between mean shifts were 0.32 V off, where 0.25 was allowed and predicting no change gives 0.44. That supports a large change's direction, and not its size. The other quantities are unchecked. No measured shift was compared for Ca.", "limits": "There is no silicon channel, gate metal or fixed charge, and the layer was put at the interface by hand. The potentials have no explicit long-range electrostatics. PET-MAD's energies favour large dipoles more than r²SCAN's do, so it probably exaggerates differences between layers. The slab's free faces can set its gap. The melt's height is fixed by an assumed volume for each oxide, which the added thickness mostly repeats.", "note": "This is one small glass. Its step scatters from glass to glass by 0.6 to 1.2 V, depending on the layer, so only the mean of many is a prediction. A state's shares are as the DFT code divides it among the atoms, and another division would give other shares.", "zero_of_the_shifts": "The blank only adds HfO₂ to HfO₂, which should shift nothing, yet its vacuum step lies 0.26 ± 0.05 V from that of the stack with no layer, for an unknown cause. So the zero of these shifts is unsure by about that much, and those from the blank were mostly more negative than the measured ones.", "threshold_shift_of_all_cells_V": {"mean": -0.722, "standard_error": 0.076, "cells": 127, "mean_from_the_stack_with_no_layer": -0.454}, "r2SCAN": {"vacuum_step_hafnia_less_silica_eV": -0.923, "slab_gap_eV": 4.128, "highest_filled_state_shares": {"O": 0.89, "Si": 0.0, "Hf": 0.02, "Ca": 0.0, "La": 0.08}, "lowest_empty_state_shares": {"O": 0.42, "Si": 0.01, "Hf": 0.25, "Ca": 0.04, "La": 0.28}, "threshold_shift_V": -0.899, "largest_force_left_eV_per_angstrom": 0.062, "dopants": {"Ca": {"effective_coordination_number": 4.96, "oxygen_bond_angstrom": 2.353, "share_of_its_oxygens_on_Si": 0.44, "share_of_its_oxygens_on_Hf": 0.61}, "La": {"effective_coordination_number": 4.79, "oxygen_bond_angstrom": 2.392, "share_of_its_oxygens_on_Si": 0.67, "share_of_its_oxygens_on_Hf": 0.39}}, "Si_O_Si_bridges": 41, "oxygens_on_one_Si": 14, "O_O_bonds": 0}, "structure_from_the_learned_potentials": {"cell_angstrom": [10.5, 10.5, 29.0], "elements": "O O Si O O O O O O Si Si Si Si O O Si O Si O O O Si Si O O Si O O Si O O O O Si O Si Si O O Si O O O O O O O O Si O O O Si O O O O Si Si Si Si O Si Si O O O O O Si O O Hf O O Hf O Hf Hf O O O Hf Hf O O Hf O Hf O Hf O O O Hf O Hf O O O O O Hf O O O O O O O O O O O O O O O O Hf O O Hf Hf O O O Hf O O Hf Hf O O O Hf O O Hf Hf O Hf Hf Hf O O O Ca Ca O La O La O La Ca O Ca O O La O", "tags": "110010010100100011101110111010101001111001101001011001010110000100111010212121212121211122222212111112212222111211112111111211222211222212212122111111111111111111", "positions_angstrom": [[8.84, 1.296, 10.79], [4.361, 8.486, 9.943], [0.344, 5.976, 6.216], [9.718, 9.804, 5.405], [3.561, 4.325, 10.114], [4.152, 6.838, 7.903], [7.251, 0.693, 5.289], [4.062, 6.369, 11.754], [0.529, 8.757, 7.523], [7.635, 0.267, 11.153], [0.458, 9.596, 8.896], [3.5, 6.407, 6.476], [7.351, 5.237, 13.624], [6.832, 5.11, 6.766], [0.654, 3.058, 7.948], [5.507, 4.121, 6.635], [6.899, 10.342, 9.773], [9.33, 8.356, 11.119], [7.896, 5.329, 9.21], [6.113, 8.684, 7.909], [2.932, 2.154, 8.679], [4.199, 3.017, 9.332], [7.56, 5.919, 10.666], [4.323, 5.068, 6.019], [0.177, 8.296, 12.027], [1.287, 9.454, 11.713], [8.503, 6.323, 13.846], [5.189, 3.599, 8.143], [1.352, 2.023, 8.903], [5.562, 2.706, 5.763], [9.578, 2.67, 16.156], [8.28, 10.356, 7.492], [6.574, 0.668, 12.276], [6.818, 10.139, 8.176], [4.544, 0.043, 5.373], [10.259, 1.789, 11.413], [3.174, 4.96, 11.556], [5.94, 5.657, 14.26], [9.626, 9.047, 9.674], [5.759, 1.071, 5.926], [3.595, 9.379, 7.523], [6.278, 6.856, 10.432], [4.82, 2.009, 10.396], [9.48, 6.137, 7.146], [3.105, 1.485, 13.838], [8.721, 3.647, 7.496], [3.735, 7.748, 5.514], [1.596, 9.422, 10.09], [0.486, 8.895, 5.889], [0.905, 2.346, 10.421], [8.858, 6.838, 11.027], [1.92, 6.02, 6.694], [4.563, 8.34, 8.327], [10.074, 2.814, 12.605], [1.916, 9.595, 5.444], [7.336, 4.942, 11.952], [0.292, 7.362, 5.32], [5.02, 7.561, 11.145], [8.149, 2.479, 15.336], [8.717, 0.44, 6.021], [3.476, 9.358, 5.895], [0.119, 4.393, 5.737], [10.071, 3.192, 6.732], [3.075, 3.088, 14.052], [9.642, 1.796, 6.019], [0.574, 0.648, 8.519], [5.379, 8.524, 12.365], [2.56, 9.371, 12.631], [1.669, 5.379, 11.823], [8.234, 5.179, 7.633], [8.275, 9.374, 11.836], [5.866, 0.78, 7.522], [6.781, 5.985, 22.184], [6.768, 5.763, 20.091], [5.033, 7.098, 21.893], [6.809, 7.15, 18.456], [6.78, 4.612, 23.656], [5.055, 4.448, 19.619], [1.534, 3.321, 23.284], [10.312, 0.484, 19.904], [3.283, 4.612, 23.655], [6.652, 0.509, 19.96], [8.533, 8.571, 23.28], [3.286, 1.906, 18.627], [1.535, 9.826, 21.698], [5.221, 5.732, 18.052], [8.603, 4.582, 19.561], [4.905, 3.052, 18.098], [3.281, 5.985, 22.182], [3.282, 9.862, 23.656], [10.282, 0.738, 22.18], [10.282, 4.614, 23.657], [3.283, 2.171, 23.711], [6.783, 7.421, 23.709], [1.517, 9.522, 19.527], [1.534, 4.576, 21.7], [2.03, 4.778, 16.224], [10.304, 5.652, 20.094], [8.198, 8.453, 17.788], [1.626, 5.718, 18.063], [8.483, 0.799, 18.086], [8.531, 4.576, 21.702], [8.533, 3.321, 23.284], [10.318, 8.5, 19.355], [10.283, 2.173, 23.708], [3.282, 7.421, 23.707], [5.033, 1.85, 21.894], [10.283, 7.424, 23.708], [10.141, 3.278, 19.116], [8.296, 5.739, 17.975], [0.548, 5.824, 15.517], [8.531, 9.826, 21.696], [3.166, 3.298, 19.992], [1.79, 0.591, 18.241], [6.907, 2.473, 16.389], [3.428, 0.52, 20.124], [8.532, 7.101, 21.893], [3.388, 5.772, 19.965], [6.794, 8.496, 19.931], [6.606, 1.708, 18.27], [3.279, 8.448, 19.83], [7.0, 3.273, 19.443], [10.409, 1.543, 17.837], [6.782, 0.735, 22.184], [3.741, 3.582, 15.439], [4.825, 0.5, 17.948], [10.282, 9.864, 23.65], [1.534, 8.571, 23.28], [5.032, 9.823, 21.699], [1.534, 1.853, 21.893], [8.604, 9.652, 19.442], [1.39, 4.391, 19.551], [5.033, 4.574, 21.698], [6.783, 2.171, 23.71], [6.783, 9.862, 23.655], [5.033, 8.569, 23.283], [3.637, 3.902, 12.75], [8.532, 1.852, 21.893], [3.282, 0.736, 22.184], [3.383, 6.999, 18.237], [1.532, 7.101, 21.892], [5.005, 9.589, 19.616], [10.282, 5.986, 22.184], [5.033, 3.32, 23.282], [1.795, 3.121, 17.685], [1.529, 3.548, 14.447], [7.839, 3.817, 14.382], [4.328, 7.191, 14.079], [5.606, 4.436, 16.165], [5.05, 8.272, 17.951], [4.306, 0.421, 11.906], [4.911, 9.227, 14.972], [0.32, 1.309, 14.408], [0.43, 0.316, 16.294], [10.471, 5.181, 13.331], [10.197, 7.129, 17.458], [8.317, 1.081, 14.54], [6.953, 9.667, 13.97], [0.462, 0.387, 12.031], [3.39, 6.261, 16.165], [3.364, 9.909, 16.221], [2.077, 8.459, 17.6]]}, "structure_after_r2SCAN": {"cell_angstrom": [10.5, 10.5, 29.0], "elements": "O O Si O O O O O O Si Si Si Si O O Si O Si O O O Si Si O O Si O O Si O O O O Si O Si Si O O Si O O O O O O O O Si O O O Si O O O O Si Si Si Si O Si Si O O O O O Si O O Hf O O Hf O Hf Hf O O O Hf Hf O O Hf O Hf O Hf O O O Hf O Hf O O O O O Hf O O O O O O O O O O O O O O O O Hf O O Hf Hf O O O Hf O O Hf Hf O O O Hf O O Hf Hf O Hf Hf Hf O O O Ca Ca O La O La O La Ca O Ca O O La O", "tags": "110010010100100011101110111010101001111001101001011001010110000100111010212121212121211122222212111112212222111211112111111211222211222212212122111111111111111111", "positions_angstrom": [[8.94, 1.389, 10.739], [4.355, 8.498, 9.926], [0.344, 5.976, 6.216], [9.718, 9.804, 5.405], [3.655, 4.343, 10.1], [4.152, 6.838, 7.903], [7.251, 0.693, 5.289], [4.266, 6.414, 11.748], [0.529, 8.757, 7.523], [7.745, 0.348, 11.112], [0.458, 9.596, 8.896], [3.5, 6.407, 6.476], [7.622, 5.489, 13.523], [6.832, 5.11, 6.766], [0.654, 3.058, 7.948], [5.507, 4.121, 6.635], [6.954, 10.378, 9.775], [9.398, 8.42, 11.139], [7.92, 5.322, 9.201], [6.113, 8.684, 7.909], [2.963, 2.17, 8.617], [4.217, 3.003, 9.324], [7.65, 6.022, 10.61], [4.323, 5.068, 6.019], [0.258, 8.369, 12.031], [1.355, 9.534, 11.685], [8.775, 6.588, 13.65], [5.189, 3.599, 8.143], [1.389, 2.015, 8.865], [5.562, 2.706, 5.763], [10.022, 3.001, 16.018], [8.28, 10.356, 7.492], [6.764, 0.832, 12.275], [6.818, 10.139, 8.176], [4.544, 0.043, 5.373], [10.352, 1.874, 11.384], [3.371, 5.016, 11.543], [6.253, 5.94, 14.21], [9.633, 9.11, 9.684], [5.759, 1.071, 5.926], [3.595, 9.379, 7.523], [6.405, 7.0, 10.355], [4.824, 1.969, 10.367], [9.48, 6.137, 7.146], [3.377, 1.64, 13.997], [8.721, 3.647, 7.496], [3.735, 7.748, 5.514], [1.624, 9.429, 10.066], [0.486, 8.895, 5.889], [1.014, 2.377, 10.388], [8.971, 6.909, 10.913], [1.92, 6.02, 6.694], [4.563, 8.34, 8.327], [10.268, 2.932, 12.565], [1.916, 9.595, 5.444], [7.44, 5.08, 11.91], [0.292, 7.362, 5.32], [5.129, 7.641, 11.092], [8.571, 2.792, 15.248], [8.717, 0.44, 6.021], [3.476, 9.358, 5.895], [0.119, 4.393, 5.737], [10.071, 3.192, 6.732], [3.394, 3.268, 14.078], [9.642, 1.796, 6.019], [0.574, 0.648, 8.519], [5.486, 8.661, 12.26], [2.623, 9.522, 12.622], [1.877, 5.447, 11.842], [8.234, 5.179, 7.633], [8.365, 9.465, 11.847], [5.866, 0.78, 7.522], [7.367, 6.434, 22.073], [7.347, 6.212, 19.981], [5.618, 7.547, 21.782], [7.39, 7.577, 18.343], [7.366, 5.06, 23.545], [5.639, 4.892, 19.514], [2.12, 3.77, 23.173], [10.89, 0.935, 19.776], [3.869, 5.061, 23.544], [7.224, 0.932, 19.873], [9.118, 9.02, 23.169], [3.847, 2.34, 18.555], [2.121, 10.275, 21.586], [5.813, 6.142, 17.932], [9.169, 5.024, 19.458], [5.459, 3.476, 18.036], [3.867, 6.434, 22.071], [3.867, 10.31, 23.545], [10.868, 1.187, 22.069], [10.868, 5.063, 23.546], [3.868, 2.62, 23.6], [7.368, 7.87, 23.598], [2.088, 9.95, 19.432], [2.119, 5.024, 21.589], [2.49, 5.131, 16.154], [10.882, 6.083, 19.986], [8.779, 8.895, 17.683], [2.173, 6.12, 17.966], [9.028, 1.226, 18.004], [9.116, 5.025, 21.59], [9.118, 3.77, 23.173], [10.883, 8.947, 19.296], [10.868, 2.622, 23.597], [3.867, 7.869, 23.596], [5.618, 2.298, 21.783], [10.868, 7.873, 23.597], [10.677, 3.709, 19.007], [8.891, 6.18, 17.876], [1.049, 6.195, 15.413], [9.116, 10.274, 21.585], [3.728, 3.738, 19.905], [2.36, 1.013, 18.142], [7.347, 2.826, 16.307], [3.995, 0.95, 20.023], [9.117, 7.549, 21.782], [3.975, 6.22, 19.84], [7.376, 8.925, 19.817], [7.153, 2.125, 18.204], [3.847, 8.88, 19.697], [7.569, 3.718, 19.332], [10.955, 1.955, 17.765], [7.368, 1.184, 22.072], [4.142, 3.849, 15.384], [5.382, 0.92, 17.863], [10.867, 10.313, 23.539], [2.119, 9.02, 23.169], [5.618, 10.272, 21.588], [2.119, 2.301, 21.782], [9.159, 10.085, 19.339], [1.938, 4.81, 19.459], [5.619, 5.022, 21.587], [7.369, 2.62, 23.599], [7.368, 10.311, 23.544], [5.618, 9.018, 23.171], [3.901, 3.942, 12.691], [9.118, 2.301, 21.781], [3.868, 1.184, 22.073], [3.955, 7.408, 18.112], [2.118, 7.55, 21.78], [5.572, 10.008, 19.497], [10.867, 6.435, 22.073], [5.619, 3.769, 23.171], [2.306, 3.52, 17.627], [1.869, 3.761, 14.465], [8.224, 4.117, 14.293], [4.646, 7.491, 14.06], [6.013, 4.764, 16.094], [5.629, 8.671, 17.853], [4.488, 0.47, 12.013], [5.187, 9.646, 14.777], [0.682, 1.519, 14.312], [0.933, 0.648, 16.253], [10.726, 5.345, 13.367], [10.784, 7.572, 17.397], [8.683, 1.358, 14.507], [7.313, 10.032, 14.036], [0.519, 0.456, 12.003], [3.909, 6.559, 16.092], [3.677, 10.424, 16.084], [2.595, 8.852, 17.5]]}, "run_times": ["melt and quench of 2 cells with the learned potential PET-MAD, 64 runs (162 atoms): 2,109 to 5,651 s each on 4 vCPUs (AMD EPYC, Intel Xeon).", "r²SCAN relaxation, 128 runs (162 atoms): 99 to 1,797 s each on 16 vCPUs (AMD EPYC, Intel Xeon).", "HSE06 single point, 4 runs (162 atoms): 420 to 709 s each on 16 vCPUs (AMD EPYC)."]}